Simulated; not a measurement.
{"formula": "KMgCl3·6H2O", "space_group": "C2/c", "property": "effective masses", "method": {"name": "r²SCAN without spin–orbit coupling or phonons, as the bare bands' conductivity masses, averaged over each edge's carriers at 300 K", "program": "The DFT code and BoltzTraP2 26.3.1", "known_error": "We have no test on bands as narrow as its holes', whose masses depend strongly on the functional, and whose real carriers often hop as small polarons, while in our tests the electrons' masses of 12 semiconductors were 8% off HSE06's."}, "notes": ["A carrier's mass is the harmonic mean over directions.", "The distance to the next band is the least at one k-point, among the states within 0.1 eV of the edge.", "A density-of-states mass gives the effective density of states at 300 K, and can lie under the conductivity mass where a band isn't parabolic.", "Values are capped at 50 mₑ. A heavier mass is only rough, and the interpolation's noise can make it far too light.", "The remaining notes are on the crystal's structure and ground state.", "The gap in r²SCAN is typically 20 to 30% too narrow, by our tests."], "caution": "Some of these results are doubtful; see the notes after them.", "values": {"electron_mass_mₑ": 0.49, "electron_masses_by_direction_mₑ": {"along b": 0.48, "across that direction": 0.49}, "electron_density_of_states_mass_mₑ": 0.48, "effective_density_of_conduction_states_at_300_K_per_cm3": 8.3e+18, "conduction_bottom_at": "Γ", "distance_to_the_next_conduction_band_eV": 0.83, "hole_mass_mₑ": 34, "hole_masses_by_direction_mₑ": {"at 17° from the normal to the bc plane": 20, "at 17° from c": 44, "along b": "over 50"}, "hole_density_of_states_mass_mₑ": 27, "effective_density_of_valence_states_at_300_K_per_cm3": 3.5e+21, "valence_top_at": "Γ", "distance_to_the_next_valence_band_eV": 0.0}, "structure": {"cell": {"a": 9.24, "b": 9.476, "c": 13.191, "beta": 90.04}, "sites": [["K", "4e", 0, 0.4971, 0.25], ["Mg", "4a", 0, 0, 0], ["O", "8f", 0.0847, 0.0114, 0.6434], ["O", "8f", 0.0979, 0.1876, 0.465], ["O", "8f", 0.1812, 0.1066, 0.9519], ["H", "8f", 0.065, 0.2824, 0.4818], ["H", "8f", 0.1209, 0.0702, 0.1803], ["H", "8f", 0.1306, 0.0936, 0.6739], ["H", "8f", 0.158, 0.1979, 0.4049], ["H", "8f", 0.1951, 0.157, 0.8883], ["H", "8f", 0.2226, 0.4178, 0.0239], ["Cl", "4b", 0, 0.5, 0], ["Cl", "8f", 0.2501, 0.2624, 0.7465]], "relaxed_in": "r²SCAN", "starting_structure": "a calculated one from the Open Quantum Materials Database"}, "ground_state": {"method": "r²SCAN", "program": "dft", "energy_above_hull_meV_per_atom": 0, "magnetic_order": "none"}, "notes_on_the_results": {"notes": ["Holes, whose edge lies at Γ: 20.4 mₑ at 17° from the normal to the bc plane, 43.8 at 17° from c and 62 along b, with a harmonic mean of 34.1. Their density-of-states mass, with all bands and valleys, is 27.0 mₑ. At the edge's own wavevector, the next band lies 0.02 eV lower. Among the states within 0.1 eV of the edge, that vertical distance falls to zero.", "The interpolation failed our checks on a uniform k-mesh of 100 points, so these masses are from one of 300, with any finer points near the band edges.", "A check of the slopes at some points suggests that the interpolation makes the holes about 8% too heavy."]}, "run_times": {"this_property": ["r²SCAN single point with band energies, 12 runs (46 atoms, 16 k-points): from 15 s (bands at 18 k-points) to 64 s (bands at 320 k-points) on 16 vCPUs (Intel Xeon), summing to 7.6 min.", "r²SCAN single point with band energies, 2 runs (46 atoms, 16 k-points, bands at 1 k-point): 14 to 17 s each on 4 vCPUs (Intel Xeon).", "BoltzTraP2, band interpolation and Boltzmann transport (46 atoms, 21 bands, 368 irreducible k-points): 16 s on 4 vCPUs (Intel Xeon).", "BoltzTraP2, band interpolation and Boltzmann transport (46 atoms, 21 bands, 1,246 irreducible k-points): 51 s on 32 vCPUs (AMD EPYC).", "Together these used 2.5 vCPU-hours."]}}